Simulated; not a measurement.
{"formula": "RhSe4", "space_group": "P2_1/c", "property": "band gap", "method": {"name": "HSE06, without phonons or spin–orbit coupling", "program": "dft", "known_error": "In our tests HSE06 closed several narrow gaps, of up to 0.3 eV, and an optical one of 0.75 eV. A zero can also be false where the real crystal has a lower symmetry."}, "notes": ["The calculation keeps the crystal's symmetry, so it could miss a gap that needs orbitals or charges to order, or atoms to pair."], "structure": {"cell": {"a": 6.663, "b": 4.92, "c": 6.766, "beta": 89.72}, "sites": [["Rh", "2a", 0, 0, 0], ["Se", "4e", 0.1945, 0.1942, 0.2757], ["Se", "4e", 0.2849, 0.6891, 0.9688]], "relaxed_in": "r²SCAN+rVV10", "starting_structure": "a calculated one from the Alexandria database"}, "values": {"band_gap_eV": 0.0}, "ground_state": {"method": "r²SCAN+rVV10", "program": "dft", "energy_above_hull_meV_per_atom": 75, "band_gap_eV": 0.0, "magnetic_order": "none"}, "run_times": {"this_property": ["HSE06 single point with band energies (10 atoms, 64 k-points, bands at 3 k-points): 26 s on 16 vCPUs (AMD EPYC).", "HSE06 single point (10 atoms, 64 k-points): 19 s on 16 vCPUs (AMD EPYC).", "Together these used 12 vCPU-minutes."]}}